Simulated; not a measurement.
{"formula": "WCo3", "space_group": "Pmmn", "property": "surface energy and work function", "of": {"face": "(0 1 0)", "termination": "half a plane of Co, with WCo at 1.28 Å beneath it as cut"}, "method": {"name": "r²SCAN on a slab", "program": "dft", "known_error": "In our r²SCAN tests on four faces of Fe and Ni, work functions were 0.25 to 1.0 eV too low, and Fe's mean surface energy matched measurement; other magnets' are untested."}, "notes": ["The slab was started in the crystal's magnetic order, and no other was tried at the face.", "The surface stress is rough: in our test on one face of a metal, it went from 0.8 to 1.9 N/m with the mesh and the thickness.", "The moments are sizes, for each element's outermost atoms, however deep those lie. Each is within a sphere whose radius is about 0.4 of its atom's shortest bond, so a change in that bond at the face changes the value by that alone.", "The cut leaves half of one plane on each side, and a face that ends in a whole plane can have very different values.", "The cut breaks 33.1 Co–Co (2.47 to 2.61 Å) and 33.1 W–Co (2.54 to 2.56 Å) bonds per nm², for the two new faces together.", "The slab is bare and stoichiometric. A learned potential (PET-OMat) chose its cut and starting positions, from which r²SCAN relaxed it. A reconstruction may have been missed, and no other thickness was tried.", "The values leave out spin–orbit coupling.", "The remaining notes are on the crystal's structure and ground state.", "r²SCAN puts the magnetic metals Cr, Fe and Co too low in energy beside many of their compounds, so one that has been made can seem unstable, most of all where that element is among its competing phases.", "r²SCAN can give a metal moments that are too large, or that the real one lacks, and can choose the wrong order."], "values": {"surface_energy_J_per_m2": 2.96, "work_function_eV": 4.51, "tensile_surface_stress_averaged_over_directions_N_per_m": 1.9, "outer_atoms_move_out_from_slab_middle_A": {"Co": -0.06}, "moment_within_spheres_of_topmost_atoms_μB": {"Co": 1.96}, "their_moment_within_spheres_in_the_crystal_μB": {"Co": 1.12}}, "structure": {"origin_choice": 2, "cell": {"a": 4.128, "b": 5.124, "c": 4.39}, "sites": [["W", "2a", 0.25, 0.25, 0.1619], ["Co", "2b", 0.25, 0.75, 0.1828], ["Co", "4e", 0.25, -0.0024, 0.6645]], "relaxed_in": "r²SCAN", "starting_structure": "a calculated one from the Alexandria database", "slab": {"atoms": 48, "thickness_A": 15.4, "surface_cell": {"a": 4.13, "b": 8.78, "gamma": 90.0}}}, "ground_state": {"method": "r²SCAN", "program": "dft", "energy_above_hull_meV_per_atom": 105, "magnetic_order": "antiferromagnetic"}, "notes_on_the_results": {"notes": ["Another cut of this face gives 2.95 J/m², as the mean of its two sides.", "The remaining notes are on the crystal's structure and ground state.", "Another structure of this formula, a measured one (COD 1524836) in space group P6_3/mmc, lies 17 meV per atom below the crystal."]}, "run_times": {"this_property": ["The learned potential PET-OMat, first guess at the structure, which DFT may not use (16 atoms): 7 s on 4 vCPUs (AMD EPYC).", "The learned potential PET-OMat, screening and relaxations of candidate slabs, 3 runs (at most 96 atoms): from 26 s (1 face) to 2.0 min (12 faces) on 16 vCPUs (AMD EPYC), summing to 3.4 min.", "r²SCAN relaxation in a fixed cell, 4 runs (spin-polarised, cell with vacuum): from 65 s (32 atoms, 72 k-points, 5 steps) to 4.2 min (48 atoms, 45 k-points, 6 steps) on 16 vCPUs (AMD EPYC), summing to 10 min.", "r²SCAN single point, 7 runs (spin-polarised): from 34 s (16 atoms, 1,232 k-points) to 6.0 min (48 atoms, 98 k-points, cell with vacuum) on 16 vCPUs, summing to 15 min.", "Together these used 7.7 vCPU-hours.", "These runs were for 4 cuts of its faces together."]}}